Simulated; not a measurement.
{"formula": "Rh2MnSn", "space_group": "Fm-3m", "property": "magnetic ground state among collinear orders", "method": {"name": "r²SCAN", "program": "dft", "known_error": "On metals of V to Ni other than oxides and halides in our tests, it told rightly whether a magnet has a net moment or is an antiferromagnet in 82 of 96, made strong magnets' net moments 14% too large on average, and gave moments to 13 of 22 that have no magnetic order."}, "notes": ["The moments are spins alone, and a site's is that within a sphere whose radius is about 0.4 of its atom's shortest bond.", "The values with spin–orbit coupling rest on a further run, with no atom moved and the spins started along c. All the others leave it out.", "The polarisation is averaged over about 0.1 eV.", "Moments that are too large can reverse the polarisation's sign, as they do in iron.", "In our tests r²SCAN made most magnetic metals' net moments too large, a few by over half. A weak moment can be several times too large, and even a large one may not be real."], "caution": "Some of these results are doubtful; see the notes after them.", "structure": {"cell": {"a": 6.253}, "sites": [["Rh", "8c", 0.25, 0.25, 0.25], ["Mn", "4a", 0, 0, 0], ["Sn", "4b", 0.5, 0.5, 0.5]], "relaxed_in": "r²SCAN", "starting_structure": "a measured one from the Crystallography Open Database"}, "values": {"magnetic_order": "ferromagnetic", "kind_of_order_is_decided_in_this_method": true, "net_moment_μB_per_formula_unit": 5.03, "magnetisation_T": 0.96, "site_moments_μB": {"Rh": 0.52, "Mn": 4.01}, "spin_polarisation_at_fermi_level_percent": 64, "with_spin_orbit": {"sizes_of_spin_moments_μB": {"Rh": 0.51, "Mn": 4.01}, "net_spin_moment_μB_per_formula_unit": 5.02}, "without_it_on_the_same_k_points": {"sizes_of_spin_moments_μB": {"Rh": 0.52, "Mn": 4.01}, "net_spin_moment_μB_per_formula_unit": 5.03}, "list_of_orders": [{"order": "parallel spins", "energy_meV_per_magnetic_atom": 0}, {"order": "spins opposed in 1/4 of the Mn–Mn pairs at 4.42 Å and half at 6.25 Å", "energy_meV_per_magnetic_atom": 88}, {"order": "spins opposed in 2/3 of the Mn–Mn pairs at 4.42 Å and 1/3 at 6.25 Å", "energy_meV_per_magnetic_atom": 121}, {"order": "spins opposed in 2/3 of the Mn–Mn pairs at 4.42 Å and none at 6.25 Å", "energy_meV_per_magnetic_atom": 122}]}, "measured": ["The measured magnetic order is ferromagnetic (quoted by Benichou et al., Revista Mexicana de Física, 2022).", "A real order can be non-collinear, or repeat over a longer distance than any of the few arrangements that are calculated.", "Measured: saturation moment per atom 0.775 μB (L21, spontaneous magnetisation at 4.2 or 5 K).", "Measured: saturation moment per atom 0.775 μB (Heusler, 5 K)."], "ground_state": {"method": "r²SCAN", "program": "dft", "energy_above_hull_meV_per_atom": 0}, "notes_on_the_results": {"notes": ["By their coarse meshes of k-points, the list's energies can be several meV off.", "This is the lowest state found from six collinear starts. The list's distances and energies, per Mn, are from rougher runs with fewer k-points, on the structure relaxed from parallel spins. With the two compared states relaxed and with the full k-points, the best other state lies 60 meV per Mn higher. The list leaves out further states, from +126 up."]}}